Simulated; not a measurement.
{"formula": "HgMnTe2", "space_group": "R3m", "property": "Bader charges", "method": {"name": "r²SCAN+rVV10, with Bader's analysis of the density", "program": "our DFT code", "known_error": "In our tests on over 100 crystals, our DFT code's and VASP's mean charges of an element differed by 0.01 e in the median, and by about 0.3 e at most, in perchlorates, where our DFT code's match a calculation with all the electrons."}, "notes": ["A Bader charge is not an oxidation state: in a salt it's usually smaller, and in an alloy it also counts how the atoms share the space.", "Our own script averages the atoms' charges, and gives any maximum of the density on a bond between two like atoms of a non-metal or metalloid to those atoms.", "Electrons between the atoms, as in an electride, count as an atom's unless the density has a maximum there.", "The values leave out spin–orbit coupling.", "The remaining notes are on the crystal's structure and ground state.", "r²SCAN+rVV10 can give a metal moments that are too large, or that the real one lacks, and can choose the wrong order."], "caution": "The crystal's structure or ground state is in some doubt; see the notes after the results.", "values": {"mean_charges_e": {"Hg": 0.02, "Mn": 0.86, "Te": -0.44}, "mean_basin_volumes_Å3": {"Hg": 31.2, "Mn": 12.3, "Te": 32.1}}, "structure": {"cell": {"a": 3.9, "c": 24.53}, "sites": [["Hg", "3a", 0, 0, 0], ["Mn", "3a", 0, 0, 0.1683], ["Te", "3a", 0, 0, 0.5636], ["Te", "3a", 0, 0, 0.7722]], "relaxed_in": "r²SCAN+rVV10", "starting_structure": "a calculated one from the Alexandria database"}, "ground_state": {"method": "r²SCAN+rVV10", "program": "our DFT code", "energy_above_hull_meV_per_atom": 103, "magnetic_order": "ferromagnetic"}, "notes_on_the_results": {"notes": ["The remaining notes are on the crystal's structure and ground state.", "The crystal's relaxation moved far from the starting structure.", "The crystal's strongest bonds, judged by their lengths, formed layers before its relaxation, and now form a three-dimensional network.", "Another structure of this formula, one built by analogy with a form of CdMnTe₂, in space group R3m too but with its atoms arranged differently, lies 80 meV per atom below the crystal."]}, "run_times": {"this_property": ["Our DFT code, r²SCAN+rVV10 single point with Bader charges (4 atoms, 2,704 k-points, spin-polarised): 48 s on 16 vCPUs (Intel Xeon)."]}}